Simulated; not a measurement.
{"material": "amorphous Ge₁₀Te₈₃S₇", "nominal_atomic_percent": {"Ge": 10.0, "S": 7.0, "Te": 83.0}, "how_its_cells_were_made": "A learned potential (a NEP) cooled 6 melts of about 100 atoms (starting temperature 1200 K) at 0.7 K/ps, under 0.3 GPa, and another, PET-MAD, annealed them. VASP, in r²SCAN+rVV10 without spin, then relaxed each glass's atoms and volume at 0 K. The melts were cooled under a load, which was chosen to bring six trial glasses near their measured densities. So fast a quench leaves more disorder than a real glass has, and the composition may really crystallise or unmix.", "cell": "Number 2 of 6. One cell's values scatter about the glass's.", "atoms_in_the_cell": {"Ge": 10, "S": 7, "Te": 83}, "structure": {"method": "A learned potential's quench, last relaxed in r²SCAN+rVV10 by our DFT code.", "cubic_cell_side_angstrom": 15.266, "positions_angstrom": {"Ge": [[12.59, 11.39, 6.23], [0.22, 13.38, 4.77], [0.2, 9.32, 8.42], [5.59, 14.72, 4.6], [6.23, 1.71, 7.09], [2.76, 0.15, 3.86], [7.57, 11.81, 8.8], [7.84, 6.34, 2.7], [4.98, 5.4, 12.0], [3.27, 3.28, 13.11]], "S": [[1.63, 13.67, 3.04], [4.57, 3.32, 11.24], [4.16, 5.09, 14.1], [3.7, 14.83, 5.86], [7.27, 0.72, 5.33], [1.18, 11.83, 6.16], [4.7, 0.42, 2.77]], "Te": [[5.38, 9.02, 7.72], [14.78, 4.9, 6.72], [12.33, 1.24, 2.56], [7.4, 7.51, 0.41], [1.95, 10.24, 4.54], [10.64, 7.59, 4.9], [13.32, 12.88, 8.3], [4.09, 2.86, 6.12], [7.15, 9.85, 12.21], [15.0, 7.83, 12.23], [14.03, 2.74, 8.64], [13.8, 11.28, 14.85], [4.81, 8.34, 1.31], [10.4, 11.3, 10.83], [7.83, 0.02, 9.95], [15.03, 12.25, 12.43], [7.05, 3.1, 15.26], [7.36, 6.27, 11.64], [8.15, 12.87, 2.37], [10.87, 4.58, 10.6], [3.59, 7.39, 10.99], [3.81, 12.81, 13.36], [2.19, 10.54, 12.78], [13.32, 12.29, 3.86], [4.73, 8.9, 13.31], [7.89, 3.11, 8.54], [1.75, 5.76, 3.06], [7.82, 5.55, 7.09], [13.65, 0.41, 10.63], [3.51, 1.19, 14.62], [2.26, 8.15, 6.94], [12.65, 7.99, 1.43], [10.06, 4.95, 2.5], [12.23, 8.08, 12.94], [11.1, 2.38, 6.32], [10.79, 10.05, 1.94], [8.15, 9.33, 8.41], [0.96, 3.63, 11.91], [5.84, 4.69, 2.96], [5.32, 15.14, 8.75], [15.01, 8.63, 3.8], [9.22, 14.93, 15.01], [11.03, 6.14, 0.09], [0.91, 11.25, 1.01], [1.63, 0.44, 10.71], [12.93, 10.64, 9.89], [10.93, 12.25, 13.35], [2.38, 5.86, 8.69], [14.73, 6.94, 9.59], [5.12, 11.89, 7.61], [9.16, 13.47, 7.57], [4.25, 12.61, 0.76], [10.88, 0.96, 10.86], [10.01, 11.45, 5.77], [13.01, 3.97, 4.76], [4.63, 7.02, 3.86], [6.46, 0.49, 14.46], [13.05, 14.03, 1.03], [1.46, 8.5, 1.38], [8.8, 4.08, 12.63], [14.32, 2.75, 0.51], [1.46, 2.05, 8.38], [13.69, 0.15, 13.88], [1.42, 13.18, 9.46], [14.49, 4.67, 13.74], [1.14, 2.15, 3.78], [7.95, 8.07, 4.7], [1.1, 14.4, 13.74], [7.25, 12.6, 11.31], [2.73, 3.47, 1.84], [11.96, 0.04, 5.17], [6.29, 12.22, 4.35], [13.56, 8.91, 6.49], [3.49, 11.43, 9.98], [10.97, 7.35, 10.58], [9.53, 10.11, 14.71], [10.68, 1.61, 13.56], [9.44, 2.15, 1.38], [10.6, 6.07, 7.31], [6.92, 11.73, 0.15], [14.89, 0.27, 6.2], [14.32, 5.12, 2.15], [4.64, 5.4, 6.91]]}}, "density": {"method": "The volume that VASP's r²SCAN+rVV10 gave after the learned potential's quench.", "known_error": "It was about 4% under the measured density in 32 chalcogenide glasses and films.", "g_per_cm3": 5.39}, "thermal_conductivity": {"method": "Calculated by the harmonic theory of Allen and Feldman, in r²SCAN+rVV10 without spin, by our plane-wave PAW DFT code. That relaxed the cell's atoms again at its volume, to 0.003 eV/Å, and found its force constants by perturbation theory, at 300 eV and Γ. They were interpolated to 4×4×4 wavevectors, with the long-ranged forces of the Born charges. A mode's diffusivity sums its couplings to the others by the heat flux, and we gave that sum's delta function a Gaussian's standard deviation of 0.27 meV, which is four spacings of the lower half of the modes. The modes have Bose–Einstein statistics, and the structure is frozen at every temperature. Anharmonicity, the long free paths of sound waves, any electrons' heat and a film's interfaces are left out.", "known_error": "It usually reads low, and it failed its check on changes. For about 35 chalcogenide glasses and films at room temperature, it gave a median of about 0.75 of the measured value, and 0.6 to 1.15 for eight in ten. Most bulk selenides read about 0.7, as did Ge₂Sb₂Te₅, the best-measured film, while one laboratory's films and two Te-rich glasses mostly read high. It followed the changes among bulk Ge–Ga–Se glasses, but among like tellurides it did worse than assuming none. Other temperatures are unchecked, and many such glasses soften or crystallise below 600 K.", "cautions": ["Some of these results are doubtful; see the notes after them."], "at_300_k_w_per_m_k": 0.133, "along_x_y_and_z_at_300_k_w_per_m_k": [0.14, 0.127, 0.131], "by_temperature_w_per_m_k": {"100 K": 0.125, "150 K": 0.13, "200 K": 0.131, "250 K": 0.132, "300 K": 0.133, "400 K": 0.133, "500 K": 0.133, "600 K": 0.133}, "notes_on_the_results": {"cautions": ["In this cell, some interpolated modes away from Γ are imaginary, and are left out."]}}, "dielectric_response": {"method": "Perturbation theory in r²SCAN+rVV10 by our DFT code, on one shifted k-point, with the ions' part from the harmonic modes at Γ. One soft mode can dominate that part in a cell.", "known_error": "These weren't checked against measurements, and defect levels in a quenched cell's gap can inflate them. In 99 chalcogenide cells the electronic constant was a median 6% above that of a method in VASP, and the static one 9%. In this cell, the program warned that the k-points may be too few for this response.", "electronic_dielectric_constant": 19.3, "static_dielectric_constant": 39.8, "mean_born_charges_e": {"Ge": 2.34, "S": -1.86, "Te": -0.13}}, "run_times": ["r²SCAN+rVV10 relaxation, perturbation theory with a field and Allen–Feldman sums in our DFT code (100 atoms): 3,414 s on 16 vCPUs (AMD EPYC)."]}